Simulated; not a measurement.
{"material": "a (001) superlattice of rutile TiO₂ and GeO₂, with 2 and 1 planes of cations in turn, stress-free", "wanted": "its energy against competing phases", "series": ["a (001) superlattice of rutile TiO₂ and another oxide, with 2 and 1 planes of cations in turn, stress-free: that oxide changes", "a (hkl) superlattice of rutile TiO₂ and GeO₂, with 2 and 1 planes of cations in turn, stress-free: the layers' plane changes", "a (001) superlattice of rutile TiO₂ and GeO₂, stress-free: the number of planes of each changes"], "method": "Plane-wave PAW DFT in VASP 6.6.1 (a patched build, r10), at 0 K and without spin, in a neutral periodic cell, Ti₈Ge₄O₂₄. It has a cutoff of 600 eV, mostly the GW potentials, a correction for Pulay stress, and 8 k-points, moved a quarter of a step off Γ. The learned potential PET-MAD searched for distortions from 34 shaken starts, and PBEsol relaxed its lowest 2 minima and went on from the lowest. Each functional relaxed the atoms and the lattice itself, and went on downhill wherever a vibration at Γ was unstable, alone or with a strain, whose stiffness was taken from the learned potential. So only distortions with this cell's period were tried. Each other phase has its own search and relaxations, in a cell and on a k-mesh of its own. HSE06's energies are for the r²SCAN+rVV10 structures, as PBEsol's on a fine k-mesh plus the hybrid's change from it on a coarse one.", "definitions": "A formula unit is that of the undoped host, TiO₂, with its share of any added or missing atoms. Energies have no zero-point or thermal part, and no surfaces. A cell's framework is the bonds of the cations on Ti's sites, up to 1.3 times each one's mean length. The cell counts as its phase while it keeps most of the ideal framework's bonds, gains few others, and keeps roughly its shape, so it may be tilted, distorted, or rebuilt around a dopant. Coordinations are Hoppe's effective ones. Other compounds of these elements, which weren't tried, may lie lower.", "known_errors": ["Against measurements, where the first method is judged by marks that were set beforehand.", "The enthalpy from undoped rutile to anatase, brookite and α-PbO₂-type TiO₂, in r²SCAN+rVV10, PBEsol, the LDA and HSE06: 3 changes are off by 169%, 287%, 240% and 305% of their mean size (mark 50%); the sign is right in 0, 0, 0 and 0 of 3 (mark 100%). That misses.", "No superlattice has a check against measurements.", "No energy of splitting has a check against measurements.", "In four cases, finer k-meshes moved these energies by up to 1.5 meV per formula unit (6% of that difference), and HSE06's by up to 4 meV (1% of that one).", "The learned potential slightly favours polar forms. Of the first 135 cells that were searched again from another seed, two ended lower, by 1 and 4 meV per formula unit. "], "a_formula_unit_could_split_into": {"rutile TiO₂": 0.667, "rutile GeO₂": 0.333}, "its energy over the compounds into which it could split, in meV per formula unit": {"r²SCAN+rVV10": 73.0, "PBEsol": 69.9, "LDA": 76.8, "HSE06": 75.4, "methods_agree_on_the_sign": "yes"}, "each_phase_in_r²SCAN+rVV10": {"rutile": {"space_group": "P2_1/c", "a_b_c_A": [4.524, 4.524, 2.935], "volume_per_formula_unit_A3": 30.03, "mean_bond_A_and_coordination": {"Ti": [1.954, 6.0], "Ge": [1.894, 6.0]}, "framework's_bonds": {"ideal": 72, "lost": 0, "new": 0}, "largest_shift_from_an_ideal_site_A": 0.05, "HSE06_gap_eV": 3.0}, "rutile TiO₂": {"space_group": "P4_2/mnm", "a_b_c_A": [4.584, 4.584, 2.951], "volume_per_formula_unit_A3": 31.0, "mean_bond_A_and_coordination": {"Ti": [1.954, 6.0]}, "framework's_bonds": {"ideal": 48, "lost": 0, "new": 0}, "largest_shift_from_an_ideal_site_A": 0.0, "HSE06_gap_eV": 3.4}, "rutile GeO₂": {"space_group": "P4_2/mnm", "a_b_c_A": [4.404, 4.404, 2.875], "volume_per_formula_unit_A3": 27.87, "mean_bond_A_and_coordination": {"Ge": [1.887, 6.0]}, "framework's_bonds": {"ideal": 48, "lost": 0, "new": 0}, "largest_shift_from_an_ideal_site_A": 0.0, "HSE06_gap_eV": 3.77}}, "run_times": ["a search with the learned potential PET-MAD, 3 runs (24 to 36 atoms): 45 to 135 s each on 16 vCPUs (AMD EPYC).", "PBEsol relaxation in VASP, 3 runs (36 atoms): 177 to 237 s each on 32 vCPUs (AMD EPYC).", "PBEsol forces on displaced atoms in VASP, 2 runs (36 atoms): 1,108 to 1,123 s each on 32 vCPUs (AMD EPYC).", "r²SCAN+rVV10 relaxation in VASP, 4 runs (36 atoms): 1,054 to 1,359 s each on 32 vCPUs (AMD EPYC).", "PBEsol permittivity and Born charges by perturbation theory in VASP, 2 runs (36 atoms): 1,087 to 1,409 s each on 32 vCPUs (AMD EPYC).", "r²SCAN+rVV10 forces on displaced atoms in VASP, 3 runs (36 atoms): 741 to 895 s each on 32 vCPUs (AMD EPYC).", "r²SCAN+rVV10 forces on a crystal that slides across the grid in VASP, 4 runs (24 to 36 atoms): 154 to 1,199 s each on 16 vCPUs (AMD EPYC, Intel Xeon).", "r²SCAN+rVV10 relaxation under constant forces in VASP (36 atoms): 1,488 s on 32 vCPUs (AMD EPYC).", "r²SCAN+rVV10 levels on a fine mesh in VASP (36 atoms): 466 s on 32 vCPUs (Intel Xeon).", "PBEsol relaxation under constant forces in VASP (36 atoms): 290 s on 32 vCPUs (AMD EPYC).", "PBEsol levels on a fine mesh in VASP, 2 runs (36 atoms): 383 to 447 s each on 32 vCPUs (AMD EPYC).", "LDA relaxation in VASP, 2 runs (36 atoms): 201 to 1,236 s each on 32 vCPUs (AMD EPYC).", "LDA forces on displaced atoms in VASP, 2 runs (36 atoms): 651 to 680 s each on 32 vCPUs (AMD EPYC).", "LDA permittivity and Born charges by perturbation theory in VASP (36 atoms): 1,025 s on 32 vCPUs (AMD EPYC).", "LDA relaxation under constant forces in VASP (36 atoms): 217 s on 32 vCPUs (AMD EPYC).", "LDA levels on a fine mesh in VASP (36 atoms): 398 s on 32 vCPUs (AMD EPYC).", "HSE06 single point in VASP, 3 runs (24 to 36 atoms): 557 to 1,553 s each on 32 vCPUs (AMD EPYC, Intel Xeon).", "dielectric-dependent hybrid single point in VASP (36 atoms): 2,081 s on 32 vCPUs (Intel Xeon).", "PBEsol relaxation in VASP, 6 runs (24 atoms): 185 to 577 s each on 16 vCPUs (AMD EPYC, Intel Xeon).", "PBEsol forces on displaced atoms in VASP, 9 runs (24 atoms): 512 to 931 s each on 16 vCPUs (AMD EPYC, Intel Xeon).", "r²SCAN+rVV10 relaxation in VASP, 4 runs (24 atoms): 936 to 1,492 s each on 16 vCPUs (AMD EPYC, Intel Xeon).", "PBEsol permittivity and Born charges by perturbation theory in VASP, 2 runs (24 atoms): 937 to 1,226 s each on 16 vCPUs (AMD EPYC).", "r²SCAN+rVV10 forces on displaced atoms in VASP, 4 runs (24 atoms): 676 to 924 s each on 16 vCPUs (AMD EPYC, Intel Xeon).", "LDA relaxation in VASP, 2 runs (24 atoms): 311 to 877 s each on 16 vCPUs (AMD EPYC).", "LDA forces on displaced atoms in VASP, 2 runs (24 atoms): 286 to 407 s each on 16 vCPUs (AMD EPYC, Intel Xeon).", "PBEsol levels on a fine mesh in VASP, 2 runs (24 atoms): 126 to 295 s each on 16 vCPUs (AMD EPYC, Intel Xeon)."]}